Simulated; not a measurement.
{"formula": "CaRhGaGe2", "space_group": "I-4m2", "property": "electric field gradients and quadrupole couplings", "method": {"name": "r²SCAN", "program": "dft", "known_error": "In our tests on 74 crystals, 83 quadrupole couplings of various elements lay typically 10% from the measured ones, and within 25% four times in five, though small ones can be far off."}, "notes": ["The gradients are for atoms at rest. Vzz is the tensor's principal value of largest size. A coupling is the size of eQVzz/h, for the isotope's tabulated quadrupole moment Q (Stone, IAEA, INDC(NDS)-0833, 2021)."], "caution": "Some of these results are doubtful; see the notes after them.", "structure": {"cell": {"a": 4.094, "c": 10.882}, "sites": [["Ca", "2a", 0, 0, 0], ["Rh", "2c", 0, 0.5, 0.25], ["Ga", "2d", 0, 0.5, 0.75], ["Ge", "4e", 0, 0, 0.3844]], "relaxed_in": "r²SCAN", "starting_structure": "a calculated one from the Alexandria database"}, "values": {"sites": {"Ca": {"Vzz_1e21_V_per_m2": -0.03}, "Rh": {"Vzz_1e21_V_per_m2": 1.09, "asymmetry": 0.0}, "Ga": {"Vzz_1e21_V_per_m2": -0.88, "asymmetry": 0.0, "Vzz_axis": "along c", "isotope": "69Ga", "quadrupole_coupling_size_MHz": 3.64, "highest_NQR_line_MHz": 1.82}, "Ge": {"Vzz_1e21_V_per_m2": 5.71, "asymmetry": 0.98, "isotope": "73Ge", "quadrupole_coupling_size_MHz": 27.1, "highest_NQR_line_MHz": 4.13}}}, "ground_state": {"method": "r²SCAN", "program": "dft", "energy_above_hull_meV_per_atom": 101, "magnetic_order": "none"}, "notes_on_the_results": {"notes": ["By Löwdin's projections, Ga's p orbital along the axis of Vzz holds 0.77 electrons, and the two across it 0.73 each on average. These counts move charge from anions to cations, so they compare only between sites with like neighbours, and to about 0.03 electron. In our tests an imbalance of under 0.2 electron followed the gradient poorly.", "At Ca, Rh and Ge, a coarser mesh of k-points may change the gradient by up to a quarter, or by 0.04 × 10²¹ V/m² where it is small.", "At Ca the asymmetry comes out as 0.00, and 43Ca's coupling and highest NQR line as 0.027 and 0.006 MHz. Only Vzz is given as a value, and it shows only that the gradient is near zero, since in a metal so small a one may be mostly the k-mesh's noise.", "Where the asymmetry is near 1, Vzz's sign and axis say little."]}, "run_times": {"this_property": ["r²SCAN single point with electric field gradients, 2 runs (5 atoms): 23 s (4,608 k-points) and 26 s (2,048 k-points) on 4 vCPUs.", "r²SCAN single point (5 atoms, 972 k-points): 20 s on 4 vCPUs (Intel Xeon).", "Together these used 4.6 vCPU-minutes."]}}